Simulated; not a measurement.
{"formula": "CaAuZn", "space_group": "Pnma", "property": "relaxed structure and formation energy", "method": {"name": "r²SCAN", "program": "our DFT code", "known_error": "On alloys and other crystals with few anions or none in our tests, it missed measured formation enthalpies by 0.05 eV per atom and volumes by 1.5% on average. Its competing phases and elements may have used any of our builds. Put on one zero, their energies agreed within 0.13 meV per atom in nine of ten, but about one magnetic run in fifty ended in another state."}, "notes": ["A learned potential took the relaxation's first steps, and DFT finished it. No distortion of lower symmetry was looked for, except any that an order of spins or orbitals brings, so the crystal may be unstable against one.", "The values with spin–orbit coupling rest on a further run, with no atom moved. All the others leave it out. In our tests on six compounds, our DFT code and VASP differed by 0.01 eV per atom on average in the coupling's effect on the formation energy.", "The hull is built from a list of measured and predicted phases of these elements, in the same method. Most of those were relaxed by a learned potential and then loosely by DFT, which in a few left the potential's cell as it was.", "In our tests the cohesive energies of 22 transition metals missed by 0.4 eV per atom on average, and a compound carries its elements' errors in proportion.", "The states at the Fermi level are averaged over about 0.1 eV.", "The formation energy is relative to fcc Ca, fcc Au and hcp Zn."], "caution": "Some of these results are doubtful; see the notes after them.", "structure": {"cell": {"a": 7.226, "b": 4.479, "c": 7.821}, "sites": [["Ca", "4c", 0.0091, 0.25, 0.1957], ["Au", "4c", 0.2887, 0.25, 0.9004], ["Zn", "4c", 0.1705, 0.25, 0.5769]], "relaxed_in": "r²SCAN", "before_relaxation": {"source": "a calculated one from the Alexandria database", "space_group": "Pnma", "cell": {"a": 7.232, "b": 4.509, "c": 7.999}, "sites": [["Ca", "4c", 0.0138, 0.25, 0.1942], ["Au", "4c", 0.2826, 0.25, 0.8949], ["Zn", "4c", 0.1657, 0.25, 0.5729]]}}, "values": {"formation_energy_eV_per_atom": -0.66, "energy_above_hull_meV_per_atom": 0, "cohesive_energy_eV_per_atom": 2.99, "band_gap_eV": 0.0, "states_at_fermi_level_per_eV_per_atom": 0.52, "unenhanced_sommerfeld_coefficient_mJ_per_K2_per_mol_of_atoms": 1.23, "density_g_per_cm3": 7.93, "volume_Å3_per_atom": 21.1, "magnetic_order": "none", "formation_energy_with_spin_orbit_eV_per_atom": -0.677, "band_gap_with_spin_orbit_eV": 0.0, "states_at_fermi_level_with_spin_orbit_per_eV_per_atom": 0.5, "dimensions_of_bonding": 3, "is_polar": false, "nearest_neighbours_Å": {"Au–Zn": 2.65, "Ca–Au": 3.07}, "neighbours": {"Ca": "6 Au at 3.07 to 3.54 Å, 6 Zn at 3.14 to 3.35 Å and 4 Ca (2 at 3.71 and 2 at 3.80 Å)", "Au": "4 Zn (2 at 2.65, 1 at 2.67 and 1 at 2.76 Å) and 5 Ca (1 at 3.07, 2 at 3.12 and 2 at 3.20 Å)", "Zn": "4 Au (2 at 2.65, 1 at 2.67 and 1 at 2.76 Å) and 6 Ca at 3.14 to 3.35 Å"}, "shortest_distances_of_other_pairs_Å": {"Zn–Zn": 3.54}, "lowest_mixture_of_other_formulas": [{"formula": "Ca3Au4Zn4", "space_group": "Immm", "share_of_atoms": 0.407, "formation_energy_eV_per_atom": -0.619, "structure_is_by_analogy": true}, {"formula": "CaAu", "space_group": "P2_1/m", "share_of_atoms": 0.37, "formation_energy_eV_per_atom": -0.853, "structure_is_by_analogy": true}, {"formula": "CaZn5", "space_group": "P6/mmm", "share_of_atoms": 0.222, "formation_energy_eV_per_atom": -0.263, "structure_is_from": "the Materials Project"}], "energy_above_that_mixture_meV_per_atom": -34}, "notes_on_the_results": {"notes": ["Learned potentials relaxed some other structures of this formula and put them higher, and DFT didn't calculate them, so one may still be lower. The nearest is in space group C2/m, and is estimated to lie about 30 meV per atom higher.", "The relaxed crystal is itself among the listed phases, one built by analogy with a form of CaAuCd.", "No lower state came from starting with parallel spins."]}, "run_times": {"relaxation_and_ground_state": ["The learned potential PET-MAD, first guess at the structure, which DFT may not use (12 atoms): 22 s on 4 vCPUs (Intel Xeon).", "Our DFT code, r²SCAN single point, 4 runs (12 atoms): from 12 s (144 k-points, light settings) to 25 s (144 k-points, spin-polarised, light settings) on 4 vCPUs (AMD EPYC), summing to 79 s.", "Our DFT code, r²SCAN single point (12 atoms, 360 k-points): 10 s on 16 vCPUs (AMD EPYC).", "Our DFT code, r²SCAN relaxation, 2 runs (12 atoms): 12 s (160 k-points, 6 steps) and 22 s (360 k-points, 5 steps) on 16 vCPUs (AMD EPYC).", "Our DFT code, r²SCAN single point with band energies (12 atoms, 168 k-points, bands at 176 k-points): 13 s on 16 vCPUs (AMD EPYC).", "Our DFT code, r²SCAN single point with density of states (12 atoms, 108 k-points, 864-point k-mesh for the density of states): 16 s on 16 vCPUs (AMD EPYC).", "Our DFT code, r²SCAN+SOC single point with density of states (12 atoms, 108 k-points, 864-point k-mesh for the density of states): 34 s on 16 vCPUs (AMD EPYC).", "Together these used 35 vCPU-minutes."]}}